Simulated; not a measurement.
{"formula": "Mn3Fe2Ti(PO4)6", "space_group": "P1", "property": "relaxed structure and formation energy", "method": {"name": "r²SCAN+U (U = 1.7 eV on Mn, 2.5 eV on Fe and 1.4 eV on Ti)", "program": "dft", "known_error": "On oxides and halides with a U in our tests, it missed measured formation enthalpies by 0.03 eV per atom and volumes by 1% on average. Its competing phases and elements may have used any of our builds. Put on one zero, their energies agreed within 0.13 meV per atom in nine of ten, but about one magnetic run in fifty ended in another state."}, "notes": ["DFT took every step of the relaxation. No distortion of lower symmetry was looked for, except any that an order of spins or orbitals brings, so the crystal may be unstable against one.", "The hull is built from a list of measured and predicted phases of these elements, in the same method. Most of those were relaxed by a learned potential and then loosely by DFT, which in a few left the potential's cell as it was.", "The energies of the metals with a U, and of O₂, F₂ and Cl₂, each have a shift that is fitted to measured formation enthalpies.", "A label such as Mn1 counts that element's sites, in the structure's order.", "The formation energy is relative to Mn's fitted energy, Fe's fitted energy, Ti's fitted energy, black P (measured enthalpies usually start from red P or else from white P, which lies higher) and O₂'s fitted energy.", "In our tests on oxides, the gap in r²SCAN with a U missed measured ones by 0.5 eV on average, and was about as often too wide as too narrow.", "r²SCAN+U can choose the wrong magnetic order, or give one to a crystal that really has none.", "With a U, an order of the d orbitals can distort a crystal far more than it really does."], "caution": "Some of these results are doubtful; see the notes after them.", "structure": {"cell": {"a": 8.26, "b": 8.45, "c": 8.547, "alpha": 119.59, "beta": 118.65, "gamma": 90.03}, "sites": [["Mn", "1a", 0, 0, 0], ["Mn", "1a", 0.1453, 0.7113, 0.4228], ["Mn", "1a", 0.6409, 0.2084, 0.414], ["Fe", "1a", 0.0731, 0.3537, 0.7048], ["Fe", "1a", 0.5725, 0.8546, 0.7066], ["Ti", "1a", 0.504, 0.4947, 0.9942], ["P", "1a", 0.3163, 0.0953, 0.9054], ["P", "1a", 0.3195, 0.3983, 0.501], ["P", "1a", 0.3185, 0.8142, 0.207], ["P", "1a", 0.8125, 0.5974, 0.4882], ["P", "1a", 0.8262, 0.8973, 0.2127], ["P", "1a", 0.842, 0.3207, 0.9301], ["O", "1a", 0.0043, 0.67, 0.5231], ["O", "1a", 0.0103, 0.8579, 0.3335], ["O", "1a", 0.0136, 0.4803, 0.1535], ["O", "1a", 0.1291, 0.0383, 0.8833], ["O", "1a", 0.1347, 0.846, 0.078], ["O", "1a", 0.1382, 0.2441, 0.2992], ["O", "1a", 0.3058, 0.2624, 0.8739], ["O", "1a", 0.3111, 0.4301, 0.6929], ["O", "1a", 0.3118, 0.6167, 0.0404], ["O", "1a", 0.3304, 0.9309, 0.7183], ["O", "1a", 0.3309, 0.7952, 0.385], ["O", "1a", 0.335, 0.5961, 0.5267], ["O", "1a", 0.4992, 0.1442, 0.1083], ["O", "1a", 0.5029, 0.9745, 0.3332], ["O", "1a", 0.5083, 0.3635, 0.5252], ["O", "1a", 0.6425, 0.5219, 0.2586], ["O", "1a", 0.6451, 0.7384, 0.1024], ["O", "1a", 0.6508, 0.3636, 0.8932], ["O", "1a", 0.7719, 0.7525, 0.6448], ["O", "1a", 0.8058, 0.9062, 0.0283], ["O", "1a", 0.8127, 0.1253, 0.9028], ["O", "1a", 0.8345, 0.4328, 0.5217], ["O", "1a", 0.8392, 0.0923, 0.3873], ["O", "1a", 0.8748, 0.3054, 0.7632]], "relaxed_in": "r²SCAN+U (U = 1.7 eV on Mn, 2.5 eV on Fe and 1.4 eV on Ti)", "before_relaxation": {"source": "a calculated one from the Alexandria database", "space_group": "R3", "cell": {"a": 8.679, "c": 20.612}, "sites": [["Mn", "3a", 0, 0, 0], ["Mn", "3a", 0, 0, 0.2098], ["Mn", "3a", 0, 0, 0.4939], ["Fe", "3a", 0, 0, 0.3522], ["Fe", "3a", 0, 0, 0.8531], ["Ti", "3a", 0, 0, 0.7047], ["P", "9b", 0.0027, 0.2942, 0.5988], ["P", "9b", 0.0346, 0.6688, 0.7718], ["O", "9b", 0.0064, 0.8361, 0.778], ["O", "9b", 0.0189, 0.1913, 0.2799], ["O", "9b", 0.0226, 0.1972, 0.6595], ["O", "9b", 0.1265, 0.6698, 0.7093], ["O", "9b", 0.1304, 0.6719, 0.8336], ["O", "9b", 0.1477, 0.4659, 0.205], ["O", "9b", 0.1639, 0.6724, 0.097], ["O", "9b", 0.1708, 0.4808, 0.5878]]}}, "values": {"formation_energy_eV_per_atom": -2.349, "energy_above_hull_meV_per_atom": 66, "band_gap_eV": 0.55, "gap_is_direct": false, "least_direct_gap_eV": 1.05, "density_g_per_cm3": 3.43, "volume_Å3_per_atom": 12.02, "magnetic_order": "ferrimagnetic", "kind_of_order_is_decided_in_this_method": false, "net_moment_μB_per_formula_unit": 11.0, "dimensions_of_bonding": 3, "is_polar": true, "nearest_neighbours_Å": {"P–O": 1.49, "Mn–O": 1.86, "Ti–O": 1.86, "Fe–O": 2.02}, "neighbours": {"Mn1 and Mn3": "6 O (5 at 1.88 to 2.04 and 1 at 2.32 Å) [MnO₆ octahedron, uneven bonds, angles 76 to 102°]", "Mn2": "6 O at 1.86 to 1.96 Å [MnO₆ octahedron, angles 80 to 97°]", "Fe1 and Fe2": "6 O at 2.02 to 2.31 Å", "Ti": "6 O at 1.86 to 2.04 Å [TiO₆ octahedron, angles 79 to 96°]", "P1, P2, P3, P4, P5 and P6": "4 O at 1.49 to 1.58 Å", "O1, O2, O3, O4, O5, O6, O13, O14 and O15": "1 P at 1.49 to 1.53 Å and 1 Mn at 1.86 to 2.04 Å (P–O–Mn 150 to 158°)", "O7, O8 and O9": "1 P at 1.55 to 1.56 Å, 1 Ti at 1.98 to 2.04 Å and 1 Fe at 2.13 to 2.31 Å", "O10, O11, O12, O20, O21, O22 and O23": "1 P at 1.54 to 1.58 Å, 1 Mn at 1.91 to 1.97 Å and 1 Fe at 2.13 to 2.28 Å", "O16, O17 and O18": "1 P at 1.52 to 1.54 Å and 1 Ti at 1.86 to 1.88 Å (P–O–Ti 152 to 158°)", "O19 and O24": "1 P at 1.52 Å, 1 Fe at 2.02 to 2.03 Å (P–O–Fe 146 to 148°) and 1 Mn at 2.32 Å"}, "shortest_distances_of_other_pairs_Å": {"Mn–Fe": 2.95, "Fe–Ti": 2.97}, "lowest_mixture_of_other_formulas": [{"formula": "MnFeTi(PO4)3", "space_group": "R3c", "share_of_atoms": 0.5, "formation_energy_eV_per_atom": -2.537, "structure_is_from": "the Materials Project"}, {"formula": "MnPO4", "space_group": "P2_1/c", "share_of_atoms": 0.333, "formation_energy_eV_per_atom": -2.34, "structure_is_by_analogy": true}, {"formula": "FePO4", "space_group": "P-1", "share_of_atoms": 0.167, "formation_energy_eV_per_atom": -2.197, "structure_is_from": "the Materials Project"}], "energy_above_that_mixture_meV_per_atom": 66}, "notes_on_the_results": {"notes": ["The crystal's relaxation began in space group R3 with 36 atoms in the primitive cell, and didn't keep that symmetry.", "Through its 6 O, each Mn shares a face with 1 Fe, and corners with 6 P. Through its 6 O, Fe1 shares faces with 1 Mn and 1 Ti, and corners with 6 P. Through its 6 O, Fe2 shares faces with 2 Mn, and corners with 6 P. Through its 6 O, Ti shares a face with 1 Fe, and corners with 6 P. Through its 4 O, each P shares corners with 3 Mn, 2 Fe and 1 Ti.", "The FePO₄ in the mixture lies 17 meV per atom below a measured form, which is in space group P3_121 (COD 1518115).", "No other structure of this formula was found to lie lower.", "The magnetic order is undecided, since the lowest states are too close to rank with confidence.", "Occupations of the d shells' natural orbitals, out of 1 for each spin, with U = 2.5 eV on Fe and 1.7 eV on Mn and 1.4 eV on Ti: Mn3, majority 1.00, 0.99 × 2, 0.97, 0.40 and minority 0.22, 0.14, 0.09, 0.07, 0.06; Mn1, majority 0.99 × 4, 0.39 and minority 0.22, 0.14, 0.09, 0.07, 0.06; Mn2, majority 0.99 × 3, 0.48, 0.46 and minority 0.29, 0.28, 0.14 × 2, 0.11; Fe2, majority 1.00 × 2, 0.99 × 3 and minority 0.98, 0.10, 0.06, 0.03 × 2. Other sites are left out.", "The electrons with a U may settle in several states, and this is the lowest that a search found in this cell. The orbitals with a U have less symmetry than the starting structure, and the atoms were free to follow.", "The band gap runs from the top of the valence bands at Γ in the minority spin to the bottom of the conduction bands at the zone-boundary point k = (0, 0, 0.5) in the other. The least direct gap within one spin lies at a point near k = (0, 0, 0.33). Here k is in the reciprocal axes of the conventional cell."]}, "run_times": {"relaxation_and_ground_state": ["The learned potential PET-OMat, first guess at the structure, which DFT may not use (36 atoms): 13 s on 4 vCPUs (AMD EPYC).", "r²SCAN+U single point, 11 runs (spin-polarised): from 39 s (36 atoms, 3×3×3 k-mesh) to 23 min (72 atoms, 60 k-points) on 16 vCPUs (AMD EPYC), summing to 51 min.", "r²SCAN+U search for the lowest filling of the orbitals, 6 runs (36 atoms, spin-polarised, light settings): from 2.3 min (8 k-points) to 30 min (9 k-points) on 4 vCPUs (AMD EPYC), summing to 74 min.", "r²SCAN+U single point, 127 runs (spin-polarised): from 23 s (36 atoms, 3×3×3 k-mesh, light settings) to 7.6 min (72 atoms, 90 k-points) on 16 vCPUs (AMD EPYC), summing to 3.4 h.", "r²SCAN+U relaxation, 15 runs (spin-polarised): from 1.8 min (36 atoms, 3×3×3 k-mesh, 10 steps) to 13 min (36 atoms, 98 k-points, 18 steps) on 16 vCPUs (AMD EPYC), summing to 69 min.", "r²SCAN+U relaxation (36 atoms, 48 k-points, spin-polarised, 6 steps): 13 min on 16 vCPUs (AMD EPYC).", "r²SCAN+U single point with band energies, 2 runs (36 atoms, 5×5×5 k-mesh, spin-polarised): 3.3 min (bands at 60 k-points) and 4.7 min (bands at 230 k-points) on 16 vCPUs (AMD EPYC).", "Together these used 97 vCPU-hours."]}}